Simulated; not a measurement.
{"formula": "Fe7Al2", "space_group": "P-3m1", "property": "surface energy and work function", "of": {"face": "(1 1 -2 0)", "termination": "Fe7Al2, with Fe7Al2 at 2.05 Å beneath it as cut"}, "method": {"name": "r²SCAN on a slab", "program": "dft", "known_error": "In our r²SCAN tests on four faces of Fe and Ni, work functions were 0.25 to 1.0 eV too low, and Fe's mean surface energy matched measurement; other magnets' are untested."}, "notes": ["The slab was started in the crystal's magnetic order, and no other was tried at the face.", "The surface stress is rough: in our test on one face of a metal, it went from 0.8 to 1.9 N/m with the mesh and the thickness.", "The moments are sizes, for each element's outermost atoms, however deep those lie. Each is within a sphere whose radius is about 0.4 of its atom's shortest bond, so a change in that bond at the face changes the value by that alone.", "The cut breaks 30.2 Fe–Al (2.50 to 2.92 Å) and 30.2 Fe–Fe (2.46 to 2.92 Å) bonds per nm², for the two new faces together.", "The slab is bare and stoichiometric. A learned potential (PET-OMat) chose its cut and starting positions, from which r²SCAN relaxed it. A reconstruction may have been missed, and no other thickness was tried.", "The remaining notes are on the crystal's structure and ground state.", "r²SCAN puts the magnetic metals Cr, Fe and Co too low in energy beside many of their compounds, so one that has been made can seem unstable, most of all where that element is among its competing phases.", "r²SCAN can give a metal moments that are too large, or that the real one lacks, and can choose the wrong order."], "structure": {"cell": {"a": 4.098, "c": 7.458}, "sites": [["Fe", "1a", 0, 0, 0], ["Fe", "2c", 0, 0, 0.3398], ["Fe", "2d", "1/3", "2/3", 0.1058], ["Fe", "2d", "1/3", "2/3", 0.4315], ["Al", "2d", "1/3", "2/3", 0.7704]], "relaxed_in": "r²SCAN", "starting_structure": "a guess, made by putting other elements into another crystal's structure, and relaxing or resizing it with learned potentials", "slab": {"atoms": 45, "thickness_A": 10.2, "surface_cell": {"a": 7.1, "b": 7.46, "gamma": 90.0}}}, "values": {"surface_energy_J_per_m2": 2.27, "work_function_eV": 4.73, "tensile_surface_stress_averaged_over_directions_N_per_m": 1.3, "outer_atoms_move_out_from_slab_middle_A": {"Fe": {"least": -0.12, "greatest": 0.03}, "Al": 0.05}, "moment_within_spheres_of_topmost_atoms_μB": {"Fe": 2.83}, "their_moment_within_spheres_in_the_crystal_μB": {"Fe": 2.62}}, "ground_state": {"method": "r²SCAN", "program": "dft", "energy_above_hull_meV_per_atom": 9, "magnetic_order": "ferromagnetic"}, "run_times": {"this_property": ["The learned potential PET-OMat, first guess at the structure, which DFT may not use (9 atoms): 8 s on 4 vCPUs (AMD EPYC).", "The learned potential PET-OMat, screening and relaxations of candidate slabs, 3 runs (at most 96 atoms): from 35 s (1 face) to 2.5 min (14 faces) on 16 vCPUs (AMD EPYC), summing to 4.3 min.", "r²SCAN relaxation in a fixed cell, 5 runs (spin-polarised, cell with vacuum): from 29 s (18 atoms, 81 k-points, 5 steps) to 3.2 min (54 atoms, 25 k-points, 4 steps) on 16 vCPUs (AMD EPYC), summing to 9.3 min.", "r²SCAN single point, 10 runs (spin-polarised): from 15 s (9 atoms, 1,764 k-points) to 4.3 min (54 atoms, 56 k-points, cell with vacuum) on 16 vCPUs (AMD EPYC), summing to 18 min.", "Together these used 8.5 vCPU-hours.", "These runs were for 5 cuts of its faces together."]}}